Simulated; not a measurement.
{"formula": "C6O3N6", "space_group": "P2_1", "property": "spin–orbit splittings at the band edges", "method": {"name": "r²SCAN with spin–orbit coupling", "program": "dft", "known_error": "In our tests on 11 semiconductors with no atom heavier than tellurium, r²SCAN's split-off energies were typically 5% under the measured ones (in Carrier and Wei, arXiv:cond-mat/0403409), while its gaps are usually too narrow, and its spin splittings have had only one test against measurement (Sakano et al., arXiv:1205.3005)."}, "notes": ["The bands, and so the gap, were made self-consistent with spin–orbit coupling, with no atom moved.", "Coordinates of k are in the reciprocal axes of the conventional cell.", "The remaining notes are on the crystal's structure and ground state.", "In a crystal of molecules, the gap in r²SCAN+rVV10 was typically 35 to 45% narrower than by G₀W₀ in our tests."], "values": {"r²SCAN_gap_without_the_coupling_eV": 2.9, "r²SCAN_gap_with_the_coupling_eV": 2.9, "valence_top_at": "near k = (0, 0, 0.04)", "conduction_bottom_at": "zone-boundary point k = (0.5, 0, 0)", "valence_spin_splitting_meV": 0, "valence_spin_splitting_coefficient_α_eV_Å": "under 0.05", "conduction_spin_splitting_meV": 0, "conduction_spin_splitting_coefficient_α_eV_Å": "under 0.05"}, "structure": {"cell": {"a": 5.828, "b": 7.485, "c": 9.027, "beta": 107.62}, "sites": [["C", "2a", 0.0178, 0, 0.391], ["C", "2a", 0.0826, 0.7106, 0.931], ["C", "2a", 0.1374, 0.2012, 0.196], ["C", "2a", 0.172, 0.109, 0.3381], ["C", "2a", 0.3387, 0.1188, 0.848], ["C", "2a", 0.4234, 0.6833, 0.0842], ["O", "2a", 0.0988, 0.8251, 0.048], ["O", "2a", 0.505, 0.2497, 0.3253], ["O", "2a", 0.477, 0.5997, 0.448], ["N", "2a", 0.1082, 0.4068, 0.5673], ["N", "2a", 0.1475, 0.0608, 0.7983], ["N", "2a", 0.2771, 0.6187, 0.9463], ["N", "2a", 0.3342, 0.2819, 0.1915], ["N", "2a", 0.3283, 0.8072, 0.1503], ["N", "2a", 0.4, 0.1383, 0.4246]], "relaxed_in": "r²SCAN+rVV10", "starting_structure": "a measured one from the Crystallography Open Database"}, "ground_state": {"method": "r²SCAN+rVV10", "program": "dft", "energy_above_hull_meV_per_atom": 736, "magnetic_order": "none"}, "notes_on_the_results": {"notes": ["Without the coupling, neither edge is a threefold level that lies clear of the other bands, so no split-off energy is given.", "Spins at the valence edge: the band's two branches lie within 1 meV of each other. Near Γ they have no splitting that is linear in k, or one with a coefficient under 0.05 eV Å.", "Spins at the conduction edge: the band's two branches lie within 1 meV of each other. Near the zone-boundary point k = (0.5, 0, 0) they have no splitting that is linear in k, or one with a coefficient under 0.05 eV Å.", "The remaining notes are on the crystal's structure and ground state.", "Its volume ends 7% smaller than in the measured structure from which it began. The calculation leaves out thermal and zero-point expansion."]}, "run_times": {"this_property": ["r²SCAN single point (30 atoms, 24 k-points): 17 s on 4 vCPUs (Intel Xeon).", "r²SCAN single point (30 atoms, 120 k-points): 24 s on 16 vCPUs (AMD EPYC).", "r²SCAN single point with band energies, 2 runs (30 atoms, 24 k-points): 15 s (bands at 44 k-points) and 34 s (bands at 77 k-points) on 16 vCPUs.", "r²SCAN single point with band energies (30 atoms, 24 k-points, bands at 8 k-points): 28 s on 4 vCPUs (Intel Xeon).", "r²SCAN+SOC single point with band energies (30 atoms, 24 k-points, with a search for the band edges): 18 min on 16 vCPUs (AMD EPYC).", "Together these used 5.1 vCPU-hours."]}}